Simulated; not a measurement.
{"formula": "FeIBr5", "space_group": "C2/c", "property": "one free layer's structure and bands, and the energy to peel it off the crystal", "method": {"name": "r²SCAN+U+rVV10 (U = 2.5 eV on Fe)", "program": "dft", "known_error": "Layers with moments or a Hubbard U are all but untested against measurement, and in our tests of r²SCAN+rVV10 on others its exfoliation energies lay within the wide scatter of measurements for three crystals and 35% under the one measurement for a fourth, and of gapless layers only graphene has been compared, whose work function it put 0.3 eV too low."}, "notes": ["The layer's gap and levels depend on the Hubbard U, and on the program: in our tests on three such layers, two programs' gaps differed by 0.03 to 0.5 eV.", "The layer's values leave out spin–orbit coupling.", "The free layer keeps the order of spins that it has within the crystal, though the crystal as a whole is antiferromagnetic, and no other was tried.", "The shortest contact between the crystal's layers is Br–Br.", "The layer was relaxed with about 14 Å of vacuum between its images, keeping its symmetry, and wasn't tested for distortions or unstable vibrations. Its cell is converged to about 0.3% by its stress, with any steps made between relaxations in fixed cells.", "The space group and the ground state are the bulk crystal's, as are the sizes of the errors in the later notes, though their warnings about the method hold for the layer too.", "The remaining notes are on the crystal's structure and ground state.", "r²SCAN+U+rVV10 can choose the wrong magnetic order, or give one to a crystal that really has none."], "caution": "The crystal's structure or ground state is in some doubt; see the notes after the results.", "structure": {"free_layer": {"layer_group_in_its_standard_setting": "p112/a", "cell": {"a": 9.986, "b": 10.045, "gamma": 109.8}, "columns": ["element", "x", "y", "height_Å", "moment_within_its_sphere_μB"], "atoms": [["Fe", 0.25, 0.75, -0.385, 3.83], ["Fe", 0.75, 0.25, 0.385, 3.83], ["I", 0.0, 0.0, 0.0, -0.04], ["I", 0.5, 0.5, 0.0, -0.04], ["Br", 0.0824, 0.5862, -1.644, 0.17], ["Br", 0.4176, 0.9138, -1.644, 0.17], ["Br", 0.6464, 0.3558, -1.371, 0.07], ["Br", 0.8536, 0.1442, -1.371, 0.07], ["Br", 0.25, 0.25, -0.001, 0.01], ["Br", 0.75, 0.75, 0.001, 0.01], ["Br", 0.1464, 0.8558, 1.371, 0.07], ["Br", 0.3536, 0.6442, 1.371, 0.07], ["Br", 0.5824, 0.0862, 1.644, 0.17], ["Br", 0.9176, 0.4138, 1.644, 0.17]], "relaxed_in": "r²SCAN+U+rVV10 (U = 2.5 eV on Fe)"}, "bulk_crystal": {"cell": {"a": 10.251, "b": 10.154, "c": 9.646, "beta": 108.63}, "sites": [["Fe", "4e", 0, 0.2384, 0.25], ["I", "4c", 0.25, 0.25, 0], ["Br", "4e", 0, 0.7341, 0.25], ["Br", "8f", 0.1311, 0.4025, 0.1642], ["Br", "8f", 0.1248, 0.1121, 0.4431]], "relaxed_in": "r²SCAN+U+rVV10 (U = 2.5 eV on Fe)", "starting_structure": "a calculated one from the Alexandria database"}}, "values": {"exfoliation_energy_meV_per_Å2": 11.3, "exfoliation_energy_meV_per_atom": 76, "layer_band_gap_eV": 0.0, "layer_states_at_fermi_level_per_eV_per_atom": 0.2, "layer_work_function_eV": 5.93, "layer_magnetic_order": "ferromagnetic", "layer_net_moment_μB_per_formula_unit": 4.83, "layer_thickness_between_outermost_nuclei_Å": 3.29, "layer_strain_when_freed_percent": {"least": -2.7, "greatest": 3.5}, "layer_spacing_in_the_crystal_Å": 5.08, "shortest_contact_between_layers_Å": 3.68}, "ground_state": {"method": "r²SCAN+U+rVV10", "program": "dft", "energy_above_hull_meV_per_atom": 109, "magnetic_order": "antiferromagnetic"}, "notes_on_the_results": {"notes": ["The layer changes its shape when it's freed, with atoms moving by up to 0.6 Å.", "Its electrons with a Hubbard U keep the orbitals that they fill in the crystal.", "The remaining notes are on the crystal's structure and ground state.", "The crystal's relaxation moved far from the starting structure.", "The crystal comes out as a metal with its U, which suits insulators: a U favours moments, and an order of charges or orbitals that would open a gap can be missed."]}, "run_times": {"this_property": ["r²SCAN+U+rVV10 single point, 15 runs (spin-polarised): from 71 s (14 atoms, 36 k-points, cell with vacuum) to 17 min (28 atoms, 252 k-points) on 16 vCPUs (Intel Xeon), summing to 2.2 h.", "r²SCAN+U+rVV10 relaxation in a fixed cell, 7 runs (14 atoms, 36 k-points, spin-polarised, cell with vacuum): from 83 s (4 steps) to 4.6 min (8 steps) on 16 vCPUs (Intel Xeon), summing to 21 min.", "r²SCAN+U+rVV10 single point with band energies (14 atoms, 36 k-points, bands at 86 k-points, spin-polarised, cell with vacuum): 6.2 min on 16 vCPUs (Intel Xeon).", "Together these used 42 vCPU-hours."]}}